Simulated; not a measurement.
{"formula": "ZnCoO3", "space_group": "P-1", "property": "relaxed structure and formation energy", "method": {"name": "r²SCAN+U (U = 2.3 eV on Co)", "program": "dft", "known_error": "On oxides and halides with a U in our tests, it missed measured formation enthalpies by 0.03 eV per atom and volumes by 1% on average. Its competing phases and elements may have used any of our builds. Put on one zero, their energies agreed within 0.13 meV per atom in nine of ten, but about one magnetic run in fifty ended in another state."}, "notes": ["A learned potential took the relaxation's first steps, and DFT finished it. No distortion of lower symmetry was looked for, except any that an order of spins or orbitals brings, so the crystal may be unstable against one.", "The hull is built from a list of measured and predicted phases of these elements, in the same method. Most of those were relaxed by a learned potential and then loosely by DFT, which in a few left the potential's cell as it was.", "The energies of the metals with a U, and of O₂, F₂ and Cl₂, each have a shift that is fitted to measured formation enthalpies.", "A label such as O1 counts that element's sites, in the structure's order.", "The formation energy is relative to hcp Zn, Co's fitted energy and O₂'s fitted energy.", "In our tests on oxides, the gap in r²SCAN with a U missed measured ones by 0.5 eV on average, and was about as often too wide as too narrow.", "r²SCAN+U can choose the wrong magnetic order, or give one to a crystal that really has none.", "With a U, an order of the d orbitals can distort a crystal far more than it really does."], "caution": "Some of these results are doubtful; see the notes after them.", "structure": {"cell": {"a": 4.873, "b": 4.875, "c": 5.323, "alpha": 91.77, "beta": 116, "gamma": 118.99}, "sites": [["Zn", "2i", 0.2425, 0.3686, 0.1], ["Co", "2i", 0.185, 0.8363, 0.5186], ["O", "2i", 0.0152, 0.5598, 0.7341], ["O", "2i", 0.2704, 0.2148, 0.7295], ["O", "2i", 0.3455, 0.054, 0.2748]], "relaxed_in": "r²SCAN+U (U = 2.3 eV on Co)", "before_relaxation": {"source": "a calculated one from the Materials Project", "space_group": "R-3", "cell": {"a": 4.939, "c": 13.724}, "sites": [["Zn", "6c", 0, 0, 0.1337], ["Co", "6c", 0, 0, 0.3392], ["O", "18f", 0.0148, 0.3795, 0.9233]]}}, "values": {"formation_energy_eV_per_atom": -1.207, "energy_above_hull_meV_per_atom": 142, "band_gap_eV": 1.23, "gap_is_direct": false, "least_direct_gap_eV": 1.27, "density_g_per_cm3": 6.05, "volume_Å3_per_atom": 9.45, "magnetic_order": "antiferromagnetic", "kind_of_order_is_decided_in_this_method": true, "net_moment_μB_per_formula_unit": 0.0, "dimensions_of_bonding": 3, "is_polar": false, "nearest_neighbours_Å": {"Co–O": 1.82, "Zn–O": 1.96}, "neighbours": {"Zn": "6 O at 1.96 to 2.33 Å [ZnO₆ octahedron, uneven bonds, angles 70 to 107°]", "Co": "6 O at 1.82 to 1.91 Å [CoO₆ octahedron, angles 81 to 98°]", "O1": "2 Co at 1.83 and 1.91 Å and 2 Zn at 1.96 and 2.26 Å", "O2": "2 Co at 1.89 and 1.90 Å and 2 Zn at 1.98 and 2.17 Å", "O3": "2 Co at 1.82 and 1.90 Å and 2 Zn at 1.97 and 2.33 Å"}, "shortest_distances_of_other_pairs_Å": {"Co–Co": 2.8, "Zn–Co": 2.82, "Zn–Zn": 2.9}, "lowest_mixture_of_other_formulas": [{"formula": "ZnCo2O4", "space_group": "Fd-3m", "share_of_atoms": 0.7, "formation_energy_eV_per_atom": -1.439, "structure_is_from": "the Materials Project"}, {"formula": "ZnO", "space_group": "P6_3mc", "share_of_atoms": 0.2, "formation_energy_eV_per_atom": -1.71, "structure_is_from": "the Materials Project"}, {"formula": "O2", "share_of_atoms": 0.1}], "energy_above_that_mixture_meV_per_atom": 142}, "notes_on_the_results": {"notes": ["The crystal's relaxation began in space group R-3 with 10 atoms in the primitive cell, and didn't keep that symmetry.", "Through its 6 O, Zn shares a face with 1 Co, edges with 3 Zn, and corners with 9 Co. Through its 6 O, Co shares a face with 1 Zn, edges with 3 Co, and corners with 9 Zn.", "Another structure of this formula, one from the Materials Project in space group C2/c, lies 22 meV per atom above the crystal.", "Occupations of the d shells' natural orbitals, out of 1 for each spin, with U = 2.3 eV on Co: Co, majority 1.00, 0.99 × 2, 0.54, 0.51 and minority 0.99 × 2, 0.49, 0.34, 0.24.", "The electrons with a U may settle in several states, and this is the lowest that a search found in this cell. The orbitals with a U have less symmetry than the starting structure, and the atoms were free to follow.", "The band gap is indirect, from a point near k = (0.44, −0.41, 0.2) to a point near k = (−0.44, 0.53, 0.27). At their nearest, the two edges' k-points lie 0.23 Å⁻¹ apart. The least direct gap lies at a point near k = (−0.49, 0.55, 0.21). Here k is in the reciprocal axes of the conventional cell."]}, "run_times": {"relaxation_and_ground_state": ["The learned potential PET-OMat, first guess at the structure, which DFT may not use (10 atoms): 9 s on 4 vCPUs (AMD EPYC).", "r²SCAN+U single point, 29 runs: from 8 s (10 atoms, 4×4×4 k-mesh, light settings) to 30 s (10 atoms, 100 k-points, spin-polarised) on 4 vCPUs (AMD EPYC), summing to 9.4 min.", "r²SCAN+U single point, 8 runs (spin-polarised): from 8 s (10 atoms, 180 k-points, light settings) to 33 s (20 atoms, 90 k-points, light settings) on 16 vCPUs (AMD EPYC), summing to 2.5 min.", "r²SCAN+U search for the lowest filling of the orbitals, 4 runs (10 atoms, 3×3×3 k-mesh, spin-polarised, light settings): 29 s to 3.5 min each on 4 vCPUs (AMD EPYC), summing to 8.7 min.", "r²SCAN+U relaxation, 5 runs (10 atoms, spin-polarised): from 18 s (210 k-points, 2 steps) to 65 s (392 k-points, 10 steps) on 16 vCPUs (AMD EPYC), summing to 2.5 min.", "r²SCAN+U single point with band energies, 3 runs (10 atoms, 448 k-points, spin-polarised): from 21 s (bands at 30 k-points) to 41 s (bands at 375 k-points) on 16 vCPUs (AMD EPYC), summing to 87 s.", "Together these used 2.9 vCPU-hours."]}}